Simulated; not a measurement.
{"formula": "Ni4Cu3Ge", "space_group": "Pmma", "property": "orbital make-up of the electronic states", "method": {"name": "r²SCAN, with Löwdin's projections of the states", "program": "our DFT code", "known_error": "In our tests on 61 crystals, our DFT code and VASP agreed within 0.05 eV on a centre and 1 point on a share nine times in ten, but another choice of orbitals often changes a share by 10 to 60% of itself, and typically moves a centre by 0.1 eV, or by 0.3 for an early metal's d and 0.7 for a metal's p."}, "notes": ["Our DFT code projects the states on free atoms' orbitals, made orthogonal by Löwdin's method, and our own script averages over energy, so counts and shares are approximate.", "A shell's centre is the mean energy of the middle 80% of its filled states, over all its element's atoms, and its marks are the means around their 10% and 90% points. Its count includes its share of the bonds, so a formally empty shell has one too.", "Energies are from the Fermi level, and states are counted down to −12 eV, or −17 for Ge 4s and Ge 4p. A shell may have gaps between its marks, so its centre is a mean and needn't be a level. Weight in a distant band can pull a mark far out, and the centre too.", "Densities of states are of both spins, and are converged to about 5%, except beside narrow peaks and in dips. Those at the Fermi level are averaged over about 0.1 eV, so beside a steep edge they take in its tail.", "The rest of the states lies in shells that aren't named, such as most elements' outer s, or in no orbital, as between the atoms. Most metals' empty p shells aren't projected on, so their neighbours' counts and shares take in part of that weight."], "structure": {"cell": {"a": 8.145, "b": 5.23, "c": 4.169}, "sites": [["Ni", "4g", 0, 0.2512, 0], ["Ni", "4k", 0.25, 0.252, 0.391], ["Cu", "2c", 0, 0, 0.5], ["Cu", "2e", 0.25, 0, 0.8938], ["Cu", "2f", 0.25, 0.5, 0.8981], ["Ge", "2d", 0, 0.5, 0.5]], "relaxed_in": "r²SCAN", "starting_structure": "a calculated one from the Alexandria database"}, "values": {"filled_shells": {"Ni 3d": {"electrons_per_atom": 9.0, "centre_eV": -1.71, "lower_mark_eV": -3.9, "upper_mark_eV": -0.5}, "Cu 3d": {"electrons_per_atom": 9.7, "centre_eV": -2.99, "lower_mark_eV": -4.4, "upper_mark_eV": -1.2}, "Ge 4s": {"electrons_per_atom": 1.5, "centre_eV": -9.88, "lower_mark_eV": -11.4, "upper_mark_eV": -3.8}, "Ge 4p": {"electrons_per_atom": 3.2, "centre_eV": -4.83, "lower_mark_eV": -7.2, "upper_mark_eV": -1.6}}, "states_at_the_fermi_level_per_eV_per_atom": 0.47, "mean_states_per_eV_per_atom_in_ranges_from_the_fermi_level": {"−1.5 to 0 eV": 1.96, "−0.3 to 0 eV": 0.64, "0 to 0.3 eV": 0.43, "0 to 1.5 eV": 0.36}, "shares_at_the_fermi_level_percent": {"Ni 3d": 62, "Cu 3d": 13, "Ge 4p": 8, "Ge 4s": 2, "the rest": 15}, "states_at_the_fermi_level_per_eV_per_atom_of_its_element": {"Ni 3d": 0.59, "Cu 3d": 0.16, "Ge 4s": 0.066, "Ge 4p": 0.3}}, "ground_state": {"method": "r²SCAN", "program": "our DFT code", "energy_above_hull_meV_per_atom": 54, "magnetic_order": "none"}, "notes_on_the_results": {"notes": ["Within 1.5 eV of the Fermi level the density of states, per eV and atom and averaged over about 0.1 eV, is highest (3.07) at −1.15 eV. It stays above half of that from −2.23 to −0.43 eV, which reaches beyond those 1.5 eV. Within 1.5 eV of the Fermi level it is lowest (0.28) at +1.45 eV."]}, "run_times": {"this_property": ["Our DFT code, r²SCAN single point with density of states (16 atoms, 315 k-points, 1,664-point k-mesh for the density of states): 80 s on 16 vCPUs (Intel Xeon)."]}}